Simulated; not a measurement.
{"formula": "NiZrTe2", "space_group": "Cmce", "property": "orbital make-up of the electronic states", "method": {"name": "r²SCAN+rVV10, with Löwdin's projections of the states", "program": "our DFT code", "known_error": "In our tests on 61 crystals, our DFT code and VASP agreed within 0.05 eV on a centre and 1 point on a share nine times in ten, but another choice of orbitals often changes a share by 10 to 60% of itself, and typically moves a centre by 0.1 eV, or by 0.3 for an early metal's d and 0.7 for a metal's p."}, "notes": ["Our DFT code projects the states on free atoms' orbitals, made orthogonal by Löwdin's method, and our own script averages over energy, so counts and shares are approximate.", "A shell's centre is the mean energy of the middle 80% of its filled states, over all its element's atoms, and its marks are the means around their 10% and 90% points. Its count includes its share of the bonds, so a formally empty shell has one too.", "Energies are from the Fermi level, and states are counted down to −12 eV, or −17 for Zr 4d, Te 5s and Te 5p. A shell may have gaps between its marks, so its centre is a mean and needn't be a level. Weight in a distant band can pull a mark far out, and the centre too.", "Densities of states are of both spins, and are converged to about 5%, except beside narrow peaks and in dips. Those at the Fermi level are averaged over about 0.1 eV, so beside a steep edge they take in its tail.", "The rest of the states lies in shells that aren't named, such as most elements' outer s, or in no orbital, as between the atoms. Most metals' empty p shells aren't projected on, so their neighbours' counts and shares take in part of that weight.", "These states are calculated without spin–orbit coupling, which would split Te 5p."], "values": {"filled_shells": {"Ni 3d": {"electrons_per_atom": 8.9, "centre_eV": -1.95, "lower_mark_eV": -3.6, "upper_mark_eV": -0.7}, "Zr 4d": {"electrons_per_atom": 3.1, "centre_eV": -2.73, "lower_mark_eV": null, "upper_mark_eV": -0.7}, "Te 5s": {"electrons_per_atom": 1.8, "centre_eV": -11.59, "lower_mark_eV": -12.4, "upper_mark_eV": -7.5}, "Te 5p": {"electrons_per_atom": 4.3, "centre_eV": -3.26, "lower_mark_eV": -5.2, "upper_mark_eV": -1.0}}, "states_at_the_fermi_level_per_eV_per_atom": 0.21, "mean_states_per_eV_per_atom_in_ranges_from_the_fermi_level": {"−1.5 to 0 eV": 0.93, "−0.3 to 0 eV": 0.26, "0 to 0.3 eV": 0.29, "0 to 1.5 eV": 0.43}, "shares_at_the_fermi_level_percent": {"Te 5p": 40, "Zr 4d": 29, "Ni 3d": 25, "Te 5s": 1, "the rest": 5}, "states_at_the_fermi_level_per_eV_per_atom_of_its_element": {"Ni 3d": 0.21, "Zr 4d": 0.24, "Te 5s": 0.005, "Te 5p": 0.17}}, "structure": {"cell": {"a": 8.033, "b": 14.698, "c": 6.698}, "sites": [["Ni", "8f", 0, 0.0607, 0.1438], ["Zr", "8d", 0.2892, 0, 0], ["Te", "8e", 0.25, 0.1601, 0.25], ["Te", "8f", 0, 0.1084, 0.7656]], "relaxed_in": "r²SCAN+rVV10", "starting_structure": "a calculated one from the Alexandria database"}, "ground_state": {"method": "r²SCAN+rVV10", "program": "our DFT code", "energy_above_hull_meV_per_atom": 14, "magnetic_order": "none"}, "notes_on_the_results": {"notes": ["Part of Zr 4d lies far down, among the s bands, which pull its lower mark down to −7.1 eV, so that isn't given as a value.", "Within 1.5 eV of the Fermi level the density of states, per eV and atom and averaged over about 0.1 eV, is highest (1.37) at −1.10 eV. Within 1.5 eV of the Fermi level it is lowest (0.19) at −0.05 eV."]}, "run_times": {"this_property": ["Our DFT code, r²SCAN+rVV10 single point with density of states (16 atoms, 150 k-points, 10×10×10 k-mesh for the density of states): 82 s on 16 vCPUs (AMD EPYC)."]}}